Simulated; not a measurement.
{"formula": "Mg2Ag6Ga3", "space_group": "P-1", "property": "relaxed structure and formation energy", "method": {"name": "r²SCAN", "program": "dft", "known_error": "On alloys and other crystals with few anions or none in our tests, it missed measured formation enthalpies by 0.05 eV per atom and volumes by 1.5% on average. Its competing phases and elements may have used any of our builds. Put on one zero, their energies agreed within 0.13 meV per atom in nine of ten, but about one magnetic run in fifty ended in another state."}, "notes": ["The hull is built from a list of measured and predicted phases of these elements, in the same method. Most of those were relaxed by a learned potential and then loosely by DFT, which in a few left the potential's cell as it was.", "In our tests the cohesive energies of 22 transition metals missed by 0.4 eV per atom on average, and a compound carries its elements' errors in proportion.", "The states at the Fermi level are averaged over about 0.1 eV.", "A label such as Ag1 counts that element's sites, in the structure's order.", "The formation energy is relative to hcp Mg, fcc Ag and α-Ga.", "Our list of phases has no other structure of this formula, so none was compared."], "values": {"formation_energy_eV_per_atom": -0.064, "energy_above_hull_meV_per_atom": 32, "cohesive_energy_eV_per_atom": 2.71, "band_gap_eV": 0.0, "states_at_fermi_level_per_eV_per_atom": 0.24, "unenhanced_sommerfeld_coefficient_mJ_per_K2_per_mol_of_atoms": 0.57, "density_g_per_cm3": 7.75, "volume_Å3_per_atom": 17.64, "magnetic_order": "none", "dimensions_of_bonding": 3, "is_polar": false, "nearest_neighbours_Å": {"Ag–Ga": 2.63, "Mg–Ag": 2.84}, "neighbours": {"Mg": "8 Ag at 2.84 to 3.04 Å, 4 Ga at 3.04 to 3.20 Å and 1 Mg at 3.45 Å", "Ag1": "3 Ga (1 at 2.70, 1 at 2.74 and 1 at 2.79 Å), 3 Mg (1 at 2.84, 1 at 2.99 and 1 at 3.04 Å) and 6 Ag at 2.86 to 3.01 Å [distorted cuboctahedron]", "Ag2": "4 Ga at 2.71 to 3.21 Å, 5 Ag at 2.76 to 2.96 Å and 3 Mg (1 at 2.85, 1 at 2.98 and 1 at 3.00 Å) [distorted anticuboctahedron]", "Ag3": "4 Ga at 2.63 to 2.87 Å, 4 Ag at 2.82 to 2.91 Å and 2 Mg at 2.87 and 2.88 Å", "Ga1": "6 Ag (2 at 2.63, 2 at 2.71 and 2 at 2.74 Å), 4 Mg (2 at 3.18 and 2 at 3.20 Å) and 2 Ga at 3.30 Å", "Ga2": "8 Ag at 2.66 to 3.21 Å, 2 Ga at 2.96 and 3.30 Å and 2 Mg at 3.04 and 3.07 Å [distorted anticuboctahedron]"}, "lowest_mixture_of_other_formulas": [{"formula": "MgAg3", "space_group": "Cmcm", "share_of_atoms": 0.402, "formation_energy_eV_per_atom": -0.13, "structure_is_by_analogy": true}, {"formula": "Ag7Ga2", "space_group": "P-62m", "share_of_atoms": 0.313, "formation_energy_eV_per_atom": -0.014, "structure_is_by_analogy": true}, {"formula": "Mg2Ga5", "space_group": "I4/mmm", "share_of_atoms": 0.284, "formation_energy_eV_per_atom": -0.137, "structure_is_from": "the Materials Project"}], "energy_above_that_mixture_meV_per_atom": 32}, "structure": {"cell": {"a": 5.003, "b": 6.79, "c": 6.961, "alpha": 107.38, "beta": 109.07, "gamma": 106.07}, "sites": [["Mg", "2i", 0.2735, 0.7731, 0.6818], ["Ag", "2i", 0.2475, 0.0831, 0.4454], ["Ag", "2i", 0.2775, 0.4451, 0.2891], ["Ag", "2i", 0.305, 0.7566, 0.0965], ["Ga", "1a", 0, 0, 0], ["Ga", "2i", 0.2037, 0.3622, 0.7922]], "relaxed_in": "r²SCAN", "before_relaxation": {"source": "a calculated one from the Alexandria database", "space_group": "P-1", "cell": {"a": 5.056, "b": 6.832, "c": 6.996, "alpha": 107.15, "beta": 108.6, "gamma": 105.79}, "sites": [["Mg", "2i", 0.2669, 0.7681, 0.6739], ["Ag", "2i", 0.2519, 0.0869, 0.4487], ["Ag", "2i", 0.2785, 0.4449, 0.2852], ["Ag", "2i", 0.3179, 0.7636, 0.0938], ["Ga", "1a", 0, 0, 0], ["Ga", "2i", 0.192, 0.3579, 0.7934]]}}, "notes_on_the_results": {"notes": ["DFT reaches this structure both by itself and after a learned potential has taken the relaxation's first steps. No distortion of lower symmetry was looked for, except any that an order of spins or orbitals brings, so the crystal may be unstable against one.", "The relaxed crystal is itself among the listed phases, one from Alexandria.", "No lower state came from starting with parallel spins."]}, "run_times": {"relaxation_and_ground_state": ["The learned potential PET-MAD, first guess at the structure, which DFT may not use (11 atoms): 12 s on 4 vCPUs (AMD EPYC).", "r²SCAN single point, 2 runs (11 atoms, spin-polarised): 21 s (60 k-points) and 26 s (64 k-points) on 4 vCPUs.", "r²SCAN single point, 4 runs (11 atoms): from 9 s (175 k-points, light settings) to 17 s (490 k-points) on 16 vCPUs, summing to 54 s.", "r²SCAN relaxation, 2 runs (11 atoms): 10 s (80 k-points, 4 steps) and 24 s (240 k-points, 5 steps) on 16 vCPUs (AMD EPYC).", "r²SCAN single point with band energies (11 atoms, 252 k-points, bands at 583 k-points): 22 s on 16 vCPUs (AMD EPYC).", "Together these used 33 vCPU-minutes."]}}